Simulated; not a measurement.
{"formula": "Y3AgAu2In3", "space_group": "P-62m", "property": "Bader charges", "method": {"name": "r²SCAN, with Bader's analysis of the density", "program": "our DFT code", "known_error": "In our tests on over 100 crystals, our DFT code's and VASP's mean charges of an element differed by 0.01 e in the median, and by about 0.3 e at most, in perchlorates, where our DFT code's match a calculation with all the electrons."}, "notes": ["A Bader charge is not an oxidation state: in a salt it's usually smaller, and in an alloy it also counts how the atoms share the space.", "Our own script averages the atoms' charges, and gives any maximum of the density on a bond between two like atoms of a non-metal or metalloid to those atoms.", "Electrons between the atoms, as in an electride, count as an atom's unless the density has a maximum there.", "The values leave out spin–orbit coupling."], "values": {"mean_charges_e": {"Y": 1.72, "Ag": -0.96, "Au": -1.79, "In": -0.21}, "mean_basin_volumes_Å3": {"Y": 16.2, "Ag": 23.0, "Au": 30.3, "In": 24.5}}, "structure": {"cell": {"a": 7.769, "c": 3.934}, "sites": [["Y", "3f", 0.4079, 0, 0], ["Ag", "1a", 0, 0, 0], ["Au", "2d", "1/3", "2/3", 0.5], ["In", "3g", 0.7398, 0, 0.5]], "relaxed_in": "r²SCAN", "starting_structure": "a calculated one from the Open Quantum Materials Database"}, "ground_state": {"method": "r²SCAN", "program": "our DFT code", "energy_above_hull_meV_per_atom": 0, "magnetic_order": "none"}, "run_times": {"this_property": ["Our DFT code, r²SCAN single point with Bader charges (9 atoms, 637 k-points): 34 s on 4 vCPUs (AMD EPYC)."]}}